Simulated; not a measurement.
{"series": "Ions by the loss of X from Si(OH)3X, in the gas", "what_changes": "the ligand X", "about": "These values are gathered from the members' own records, and the series may have further members that aren't given here. A pair of members is compared in the methods that have both. The methods disagree on it if two put it in opposite orders, each by more than any stated margin, and it's otherwise too close to tell if one is within that margin. Signs are counted likewise. A percentage is null where the mean size is within the margin. Agreement between methods doesn't show that they're right.", "quantities": [{"quantity": "the threshold at 0 K of dissociative attachment, with the electron on what is lost, in eV", "methods_and_checks": ["A threshold is the least energy that an electron has to bring for the parts at rest, with no barrier or resonance calculated, and a negative one means that the step gives out energy. Single points in PySCF, in a triple-zeta basis with diffuse functions (quadruple zeta for CCSD(T)), on ωB97X-D3(BJ) structures, with a shared spin–orbit shift and, unless the value is vertical, zero-point energy. A member may never have been made. Each ion has the lowest form that any start reached. Other isomers weren't searched for, and may lie lower. Thresholds of attachment aren't checked against measurements."], "members": [{"member": "e⁻ + SiH(OH)3 → Si(OH)3 + H⁻ (X = H)", "ωB97M-V": 3.39, "PBE0-D3(BJ)": 3.32, "r²SCAN-D4": 3.21, "B2GP-PLYP-D3(BJ)": 3.53, "CCSD(T)": 3.43}, {"member": "e⁻ + SiMe(OH)3 → Si(OH)3 + CH3⁻ (X = Me)", "ωB97M-V": 4.16, "PBE0-D3(BJ)": 4.06, "r²SCAN-D4": 3.93, "B2GP-PLYP-D3(BJ)": 4.1, "CCSD(T)": 4.1}, {"member": "e⁻ + SiF(OH)3 → Si(OH)3 + F⁻ (X = F)", "ωB97M-V": 3.73, "PBE0-D3(BJ)": 3.55, "r²SCAN-D4": 3.56, "B2GP-PLYP-D3(BJ)": 3.63, "CCSD(T)": 3.76}, {"member": "e⁻ + SiCl(OH)3 → Si(OH)3 + Cl⁻ (X = Cl)", "ωB97M-V": 1.57, "PBE0-D3(BJ)": 1.44, "r²SCAN-D4": 1.38, "B2GP-PLYP-D3(BJ)": 1.49, "CCSD(T)": 1.57}, {"member": "e⁻ + Si(OH)4 → Si(OH)3 + OH⁻ (X = OH, hydroxo)", "ωB97M-V": 4.2, "PBE0-D3(BJ)": 4.04, "r²SCAN-D4": 3.99, "B2GP-PLYP-D3(BJ)": 4.08, "CCSD(T)": 4.14}, {"member": "e⁻ + Si(OH)3(OMe) → Si(OH)3 + OCH3⁻ (X = OMe, methoxo)", "ωB97M-V": 3.86, "PBE0-D3(BJ)": 3.62, "r²SCAN-D4": 3.55, "B2GP-PLYP-D3(BJ)": 3.8, "CCSD(T)": 3.86}, {"member": "e⁻ + Si(OH)3(OEt) → Si(OH)3 + OEt⁻ (X = OEt, ethoxo)", "ωB97M-V": 3.76, "PBE0-D3(BJ)": 3.52, "r²SCAN-D4": 3.43, "B2GP-PLYP-D3(BJ)": 3.68, "CCSD(T)": 3.75}], "agreement": {"margin": 0.05, "all methods": {"on_each_member's_sign": {"agree": 7, "disagree": 0}, "on_each_pair's_order": {"agree": 18, "disagree": 0, "too_close_to_tell": 3}}, "PBE0-D3(BJ) against ωB97M-V": {"on_each_member's_sign": {"agree": 7, "disagree": 0}, "on_each_pair's_order": {"agree": 19, "disagree": 0, "too_close_to_tell": 2}, "mean_difference": -0.16, "mean_absolute_difference_as_percent_of_the_mean_size": 4.5, "mean_absolute_difference_in_changes_between_members_as_percent_of_their_mean_size": 8.8}, "r²SCAN-D4 against ωB97M-V": {"on_each_member's_sign": {"agree": 7, "disagree": 0}, "on_each_pair's_order": {"agree": 18, "disagree": 0, "too_close_to_tell": 3}, "mean_difference": -0.231, "mean_absolute_difference_as_percent_of_the_mean_size": 6.6, "mean_absolute_difference_in_changes_between_members_as_percent_of_their_mean_size": 8.2}, "B2GP-PLYP-D3(BJ) against ωB97M-V": {"on_each_member's_sign": {"agree": 7, "disagree": 0}, "on_each_pair's_order": {"agree": 19, "disagree": 0, "too_close_to_tell": 2}, "mean_difference": -0.0514, "mean_absolute_difference_as_percent_of_the_mean_size": 2.6, "mean_absolute_difference_in_changes_between_members_as_percent_of_their_mean_size": 9.2}, "CCSD(T) against ωB97M-V": {"on_each_member's_sign": {"agree": 7, "disagree": 0}, "on_each_pair's_order": {"agree": 19, "disagree": 0, "too_close_to_tell": 2}, "mean_difference": -0.00857, "mean_absolute_difference_as_percent_of_the_mean_size": 0.8, "mean_absolute_difference_in_changes_between_members_as_percent_of_their_mean_size": 5.1}}}, {"quantity": "the threshold at 0 K of dissociative ionisation, in eV", "methods_and_checks": ["A threshold is the least energy that an electron has to bring for the parts at rest, with no barrier or resonance calculated, and a negative one means that the step gives out energy. Single points in PySCF, in a triple-zeta basis with diffuse functions (quadruple zeta for CCSD(T)), on ωB97X-D3(BJ) structures, with a shared spin–orbit shift and, unless the value is vertical, zero-point energy. A member may never have been made. Each ion has the lowest form that any start reached. Other isomers weren't searched for, and may lie lower. The check that follows covers only the members that are marked as within it. On 16 measured thresholds of dissociative ionisation (of halomethanes, three hydrides and three carbonyls), ωB97M-V is off by a mean of 0.25 eV (2.1%), which passes the limit of 3% that was set beforehand, as do its trends."], "members": [{"member": "e⁻ + SiH(OH)3 → Si(OH)3⁺ + H + 2 e⁻ (X = H)", "ωB97M-V": 10.75, "PBE0-D3(BJ)": 10.71, "r²SCAN-D4": 10.74, "B2GP-PLYP-D3(BJ)": 10.72, "CCSD(T)": 10.85}, {"member": "e⁻ + SiMe(OH)3 → Si(OH)3⁺ + CH3 + 2 e⁻ (X = Me)", "ωB97M-V": 10.81, "PBE0-D3(BJ)": 10.8, "r²SCAN-D4": 10.65, "B2GP-PLYP-D3(BJ)": 10.73, "CCSD(T)": 10.85}, {"member": "e⁻ + SiF(OH)3 → Si(OH)3⁺ + F + 2 e⁻ (X = F)", "ωB97M-V": 13.66, "PBE0-D3(BJ)": 13.58, "r²SCAN-D4": 13.7, "B2GP-PLYP-D3(BJ)": 13.66, "CCSD(T)": 13.8}, {"member": "e⁻ + SiCl(OH)3 → Si(OH)3⁺ + Cl + 2 e⁻ (X = Cl)", "ωB97M-V": 11.75, "PBE0-D3(BJ)": 11.78, "r²SCAN-D4": 11.81, "B2GP-PLYP-D3(BJ)": 11.68, "CCSD(T)": 11.79}, {"member": "e⁻ + Si(OH)4 → Si(OH)3⁺ + OH + 2 e⁻ (X = OH, hydroxo)", "ωB97M-V": 12.5, "PBE0-D3(BJ)": 12.43, "r²SCAN-D4": 12.46, "B2GP-PLYP-D3(BJ)": 12.5, "CCSD(T)": 12.63}, {"member": "e⁻ + Si(OH)3(OMe) → Si(OH)3⁺ + OCH3 + 2 e⁻ (X = OMe, methoxo)", "ωB97M-V": 11.92, "PBE0-D3(BJ)": 11.81, "r²SCAN-D4": 11.79, "B2GP-PLYP-D3(BJ)": 11.98, "CCSD(T)": 12.11}, {"member": "e⁻ + Si(OH)3(OEt) → Si(OH)3⁺ + OEt + 2 e⁻ (X = OEt, ethoxo)", "note": "OEt keeps 1 imaginary mode, of up to 64i cm⁻¹, which pushing the atoms that way didn't remove.", "ωB97M-V": 11.9, "PBE0-D3(BJ)": 11.79, "r²SCAN-D4": 11.78, "B2GP-PLYP-D3(BJ)": 11.97, "CCSD(T)": 12.1}], "agreement": {"margin": 0.05, "all methods": {"on_each_member's_sign": {"agree": 7, "disagree": 0}, "on_each_pair's_order": {"agree": 17, "disagree": 1, "too_close_to_tell": 3}}, "PBE0-D3(BJ) against ωB97M-V": {"on_each_member's_sign": {"agree": 7, "disagree": 0}, "on_each_pair's_order": {"agree": 18, "disagree": 0, "too_close_to_tell": 3}, "mean_difference": -0.0557, "mean_absolute_difference_as_percent_of_the_mean_size": 0.5, "mean_absolute_difference_in_changes_between_members_as_percent_of_their_mean_size": 5.4}, "r²SCAN-D4 against ωB97M-V": {"on_each_member's_sign": {"agree": 7, "disagree": 0}, "on_each_pair's_order": {"agree": 17, "disagree": 1, "too_close_to_tell": 3}, "mean_difference": -0.0514, "mean_absolute_difference_as_percent_of_the_mean_size": 0.7, "mean_absolute_difference_in_changes_between_members_as_percent_of_their_mean_size": 9.0}, "B2GP-PLYP-D3(BJ) against ωB97M-V": {"on_each_member's_sign": {"agree": 7, "disagree": 0}, "on_each_pair's_order": {"agree": 19, "disagree": 0, "too_close_to_tell": 2}, "mean_difference": -0.00714, "mean_absolute_difference_as_percent_of_the_mean_size": 0.4, "mean_absolute_difference_in_changes_between_members_as_percent_of_their_mean_size": 6.0}, "CCSD(T) against ωB97M-V": {"on_each_member's_sign": {"agree": 7, "disagree": 0}, "on_each_pair's_order": {"agree": 19, "disagree": 0, "too_close_to_tell": 2}, "mean_difference": 0.12, "mean_absolute_difference_as_percent_of_the_mean_size": 1.0, "mean_absolute_difference_in_changes_between_members_as_percent_of_their_mean_size": 6.7}}}, {"quantity": "the threshold at 0 K of dissociative attachment, with the electron on what remains, in eV", "methods_and_checks": ["A threshold is the least energy that an electron has to bring for the parts at rest, with no barrier or resonance calculated, and a negative one means that the step gives out energy. Single points in PySCF, in a triple-zeta basis with diffuse functions (quadruple zeta for CCSD(T)), on ωB97X-D3(BJ) structures, with a shared spin–orbit shift and, unless the value is vertical, zero-point energy. A member may never have been made. Each ion has the lowest form that any start reached. Other isomers weren't searched for, and may lie lower. Thresholds of attachment aren't checked against measurements."], "members": [{"member": "e⁻ + SiH(OH)3 → Si(OH)3⁻ + H (X = H)", "ωB97M-V": 2.71, "PBE0-D3(BJ)": 2.7, "r²SCAN-D4": 2.79, "B2GP-PLYP-D3(BJ)": 2.8, "CCSD(T)": 2.79}, {"member": "e⁻ + SiMe(OH)3 → Si(OH)3⁻ + CH3 (X = Me)", "ωB97M-V": 2.78, "PBE0-D3(BJ)": 2.79, "r²SCAN-D4": 2.7, "B2GP-PLYP-D3(BJ)": 2.81, "CCSD(T)": 2.79}, {"member": "e⁻ + SiF(OH)3 → Si(OH)3⁻ + F (X = F)", "ωB97M-V": 5.62, "PBE0-D3(BJ)": 5.57, "r²SCAN-D4": 5.75, "B2GP-PLYP-D3(BJ)": 5.73, "CCSD(T)": 5.74}, {"member": "e⁻ + SiCl(OH)3 → Si(OH)3⁻ + Cl (X = Cl)", "ωB97M-V": 3.72, "PBE0-D3(BJ)": 3.77, "r²SCAN-D4": 3.86, "B2GP-PLYP-D3(BJ)": 3.76, "CCSD(T)": 3.73}, {"member": "e⁻ + Si(OH)4 → Si(OH)3⁻ + OH (X = OH, hydroxo)", "ωB97M-V": 4.46, "PBE0-D3(BJ)": 4.42, "r²SCAN-D4": 4.51, "B2GP-PLYP-D3(BJ)": 4.57, "CCSD(T)": 4.57}, {"member": "e⁻ + Si(OH)3(OMe) → Si(OH)3⁻ + OCH3 (X = OMe, methoxo)", "ωB97M-V": 3.88, "PBE0-D3(BJ)": 3.8, "r²SCAN-D4": 3.84, "B2GP-PLYP-D3(BJ)": 4.05, "CCSD(T)": 4.05}, {"member": "e⁻ + Si(OH)3(OEt) → Si(OH)3⁻ + OEt (X = OEt, ethoxo)", "note": "OEt keeps 1 imaginary mode, of up to 64i cm⁻¹, which pushing the atoms that way didn't remove.", "ωB97M-V": 3.87, "PBE0-D3(BJ)": 3.78, "r²SCAN-D4": 3.83, "B2GP-PLYP-D3(BJ)": 4.04, "CCSD(T)": 4.04}], "agreement": {"margin": 0.05, "all methods": {"on_each_member's_sign": {"agree": 7, "disagree": 0}, "on_each_pair's_order": {"agree": 17, "disagree": 1, "too_close_to_tell": 3}}, "PBE0-D3(BJ) against ωB97M-V": {"on_each_member's_sign": {"agree": 7, "disagree": 0}, "on_each_pair's_order": {"agree": 18, "disagree": 0, "too_close_to_tell": 3}, "mean_difference": -0.03, "mean_absolute_difference_as_percent_of_the_mean_size": 1.2, "mean_absolute_difference_in_changes_between_members_as_percent_of_their_mean_size": 5.2}, "r²SCAN-D4 against ωB97M-V": {"on_each_member's_sign": {"agree": 7, "disagree": 0}, "on_each_pair's_order": {"agree": 17, "disagree": 1, "too_close_to_tell": 3}, "mean_difference": 0.0343, "mean_absolute_difference_as_percent_of_the_mean_size": 2.1, "mean_absolute_difference_in_changes_between_members_as_percent_of_their_mean_size": 9.1}, "B2GP-PLYP-D3(BJ) against ωB97M-V": {"on_each_member's_sign": {"agree": 7, "disagree": 0}, "on_each_pair's_order": {"agree": 19, "disagree": 0, "too_close_to_tell": 2}, "mean_difference": 0.103, "mean_absolute_difference_as_percent_of_the_mean_size": 2.7, "mean_absolute_difference_in_changes_between_members_as_percent_of_their_mean_size": 5.7}, "CCSD(T) against ωB97M-V": {"on_each_member's_sign": {"agree": 7, "disagree": 0}, "on_each_pair's_order": {"agree": 19, "disagree": 0, "too_close_to_tell": 2}, "mean_difference": 0.0957, "mean_absolute_difference_as_percent_of_the_mean_size": 2.5, "mean_absolute_difference_in_changes_between_members_as_percent_of_their_mean_size": 6.9}}}]}